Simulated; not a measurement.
{"formula": "Hf6Al2N", "space_group": "Fm-3m", "property": "shifts of the vibrations at Γ with pressure", "method": {"name": "harmonic modes at Γ, from force constants by perturbation theory in r²SCAN, in cells with 2% less and more volume, with the shape and atoms relaxed", "program": "The DFT code, with our own scripts for the modes and their slopes", "known_error": "In our only test on a metal, Sb, the slope was nearly twice the measured one, while in 14 insulators without moments, half of 62 measured slopes, all under 10 cm⁻¹ per GPa, were met within 0.4."}, "notes": ["A Grüneisen parameter is −d ln ν/d ln V, and a slope is that times the frequency over the bulk modulus, both at zero pressure and 0 K.", "In our tests, two codes' Grüneisen parameters differed by up to 0.15 for lines above 170 cm⁻¹, and mostly by up to 0.4 for those from 90 to 150, and none under 90 was compared. For a line near 90 cm⁻¹ that pressure softens fast, they were −5.9 and −4.4.", "In our tests on 20 non-magnetic metals in r²SCAN, 1.5 times the k-points along each axis changed the highest line's Grüneisen parameter by 3% or less in 18, and by 10 and 14% in the other two.", "The k-points can move a metal's low modes far: in our tests a denser mesh raised one by half in one metal, and made a large imaginary one real in another.", "The values leave out spin–orbit coupling."], "caution": "Some of these results are doubtful; see the notes after them.", "structure": {"cell": {"a": 8.74}, "sites": [["Hf", "24e", 0.2551, 0, 0], ["Al", "8c", 0.25, 0.25, 0.25], ["N", "4a", 0, 0, 0]], "relaxed_in": "r²SCAN", "starting_structure": "a calculated one from the Alexandria database"}, "values": {"highest_mode_slope_cm-1_per_GPa": 6.2, "highest_mode_gruneisen_parameter": 1.7, "least_gruneisen_parameter_of_modes_from_50_cm-1": 0.5, "modes": [{"frequency_cm-1": 73, "symmetry": "T1g", "allowed_in": "neither Raman nor infrared", "gruneisen_parameter": 0.5, "slope_cm-1_per_GPa": 0.2, "kinetic_energy_and_motion": "Hf 100%; turns Hf₆N groups"}, {"frequency_cm-1": 106, "symmetry": "Eg", "allowed_in": "Raman", "gruneisen_parameter": 1.9, "slope_cm-1_per_GPa": 1.5, "kinetic_energy_and_motion": "Hf 100%; stretches Hf–N antisymmetrically"}, {"frequency_cm-1": 109, "symmetry": "T2g", "allowed_in": "Raman", "gruneisen_parameter": 1.7, "slope_cm-1_per_GPa": 1.4, "kinetic_energy_and_motion": "Hf 99%; bends Hf₆N groups"}, {"frequency_cm-1": 137, "symmetry": "T1u", "allowed_in": "infrared", "gruneisen_parameter": 2.2, "slope_cm-1_per_GPa": 2.2, "kinetic_energy_and_motion": "Hf 95%; bends Hf₆N groups"}, {"frequency_cm-1": 138, "symmetry": "T2u", "allowed_in": "neither Raman nor infrared", "gruneisen_parameter": 1.0, "slope_cm-1_per_GPa": 1.0, "kinetic_energy_and_motion": "Hf 100%; bends Hf₆N groups"}, {"frequency_cm-1": 201, "symmetry": "A1g", "allowed_in": "Raman", "gruneisen_parameter": 1.84, "slope_cm-1_per_GPa": 2.7, "kinetic_energy_and_motion": "Hf 100%; stretches Hf–N symmetrically"}, {"frequency_cm-1": 236, "symmetry": "T1u", "allowed_in": "infrared", "gruneisen_parameter": 1.84, "slope_cm-1_per_GPa": 3.2, "kinetic_energy_and_motion": "Al 92%"}, {"frequency_cm-1": 247, "symmetry": "T2g", "allowed_in": "Raman", "gruneisen_parameter": 1.67, "slope_cm-1_per_GPa": 3.0, "kinetic_energy_and_motion": "Al 99%"}, {"frequency_cm-1": 503, "symmetry": "T1u", "allowed_in": "infrared", "gruneisen_parameter": 1.7, "slope_cm-1_per_GPa": 6.2, "kinetic_energy_and_motion": "N 94%; stretches Hf–N antisymmetrically"}], "bulk_modulus_GPa": 138}, "ground_state": {"method": "r²SCAN", "program": "dft", "energy_above_hull_meV_per_atom": 108, "magnetic_order": "none"}, "notes_on_the_results": {"notes": ["If it's really a metal, free electrons largely hide the infrared lines.", "A separate calculation of its harmonic spectrum, by frozen waves, found no imaginary mode at its own wavevectors."]}, "run_times": {"this_property": ["r²SCAN relaxation in a fixed cell, 2 runs (9 atoms, 8×8×8 k-mesh, 3 steps): 7 to 12 s each on 16 vCPUs (Intel Xeon).", "r²SCAN relaxation in a fixed cell (9 atoms, 8×8×8 k-mesh, 3 steps): 25 s on 4 vCPUs (Intel Xeon).", "r²SCAN DFPT Γ-point phonons with their ground state, 3 runs (9 atoms, 8×8×8 k-mesh): 4.5 to 14 min each on 16 vCPUs, summing to 23 min.", "Together these used 6.4 vCPU-hours."]}}